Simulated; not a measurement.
{"what": "the O 1s XPS line, atom by atom", "series": ["the O 1s line in this stack, by the atom's bonds and depth, with typical atoms of the commonest and the most unlike bondings"], "stack": "SiO₂ on Si(110) (model 2)", "model": "The clean cell has 230 atoms and is 10.9 × 11.5 Å in the plane. It repeats 20 Å of Si and 10 Å of amorphous SiO₂, with no vacuum. In the plane the Si has r²SCAN's lattice constant (a = 5.444 Å). The film is one small, fully bonded network of about 2.4 g/cm³, which stands in for the glass. The channel's atoms with one, two and three bonds to O number 5, 1 and 6 at interface 1, and 3, 2 and 6 at interface 2. The cell is one of 48 networks that were annealed by switching bonds under a model of springs, with four H atoms on chosen sorts of site. The learned potential PET-MAD relaxed the lowest, and r²SCAN chose among eight for a low energy, a clean gap, a small field in the channel and a usual density. The cell was aged until 47 anneals and pushes with PET-MAD proposed nothing that r²SCAN put 0.01 eV lower. r²SCAN then relaxed its atoms and its period. A real interface has many local structures, and this is only one.", "method": "XPS binding energies by ΔSCF in VASP 6.6.1, with plane waves to 420 eV and PAW potentials, in the screened hybrid HSE06, the meta-GGA r²SCAN and the GGA PBEsol, each self-consistent. A binding energy is the total energy with one core electron taken from one atom, less the ground state's, with the atoms held. The valence electrons relax about the hole. The hole is spherical and has no spin, and the other core electrons are frozen, so there are no multiplets, spin–orbit splittings, satellites or widths. The structures were relaxed beforehand in our DFT code's HSE06. The runs have the one k-point (¼, ¼, ¼). The electron leaves the cell, and the hole's periodic images are removed by this study's own solution of Komsa and Pasquarello's model, with the layers' calculated optical permittivities. That leaves a lone hole at its nearest interface, with the thick layer on each side going on for ever, and with any layer of under 8.5 Å between them as it is. No layer has free carriers. The PAW files are H, O and Si_GW. VASP's warning from BRMIX comes once, as a charged cell's run starts from neutral atoms' densities, and is harmless there. Where mixing didn't settle, a run went on by direct minimisation, and any error from FEXCP is that first try's.", "known_errors": "Against measurements, this study's HSE06 values (r²SCAN's at metals) were off on average by 0.32 eV (28.4%) in 55 shifts of atoms at interfaces or defects (with the right sign in 50 of the 51 of 0.3 eV or more), 0.33 eV (12.1%) in 16 shifts between layers (with the right sign in 16 of the 16 of 0.3 eV or more) and 0.42 eV (42% of a typical shift of 1 eV) in 38 lines counted from another element's or from a metal's Fermi level. Our marks are 25% with nine right signs in ten for each of the first two groups, and 0.5 eV for the third. By those, the first misses. Without GeO₂'s values, whose miss led us to change Ge's PAW file, the first group was 0.29 eV (26.6%) off, and the first misses. 49 more measured values have no calculated one. A measured peak's assignment to a bonding is itself often inferred, and some were measured on another shell, as Ga's and Ge's 3d. Of the shifts in the first two groups, O's 12 were 0.50 eV (32.1%) off. As a test of the frozen core, HSE06's shifts between gas molecules were set against all-electron ΔSCF in PySCF: O 1s was, on average over 15 shifts, 0.02 eV (1%) off. In r²SCAN, a cell of twice the area moved six shifts in three clean stacks by up to 0.04 eV (4% of a shift of 1 eV), and a 4 × 4 mesh of k-points by up to 0.01. A shift between two layers includes this model's interface dipole. Its error can only be judged from the band offsets, which have the functional's own error too. In our DFT code's HSE06 its barrier for holes from Si into amorphous SiO₂, as a mean over its interfaces, is 0.81 eV (18%) under the median of 4 laboratories' measurements.", "conventions": "A shift is positive where the binding energy is higher, and counts from a layer's mean line in the clean stack: O 1s from that of the amorphous SiO₂. A mean line is that of the layer's regular inner atoms, with their mean initial state and the mean screening of up to three of them. A shift's initial-state part is that of the core's Kohn–Sham level in the ground state, and its final-state part is the rest, which comes from how the hole is screened. Each binding energy is calculated as a difference from the same line in a gas, and put on an absolute scale by the measured O 1s at 539.9 eV in H₂O (as given in Huang, J. Chem. Theory Comput., 20, 7990, 2024). A shift uses no measured value. The valence edge of Si is its bulk's, at the layer's middle in the clean stack, in each functional's own bands, and a crystal's includes spin–orbit coupling. Its distance from this cell's last filled level is our DFT code's, with r²SCAN's for PBEsol. A measurement from the Fermi level is higher by that level's height over the edge. An IAO charge is an atom's charge in our DFT code's intrinsic atomic orbitals, in HSE06, without the hole. Atoms keep their numbers in the clean stack. A depth counts from the plane that divides two layers, which an interface's own atoms can lie on either side of. Both interfaces are Si(110) under SiO₂.", "mean_lines": [{"line": "O 1s", "layer": "amorphous SiO₂", "inner_atoms": 29, "of_which_a_hole_counts_in_the_mean": 3, "shift_eV": "the zero", "O 1s binding energy from the valence edge of Si, eV": {"HSE06": 532.17, "r²SCAN": 532.49, "PBEsol": 532.66}, "standard_deviation_of_their_initial_state_shifts_in_PBEsol_eV": 0.17, "slope_of_the_layer's_initial_state_shifts_along_z_in_PBEsol_eV_per_nm": 0.03, "part of the line that is screening by the other layers, in the continuum model, eV": -0.3}], "atoms_with_a_hole": [{"atom": "O207", "place": "4.1 Å into the amorphous SiO₂ from interface 1", "bonds_angstrom": {"Si4": 1.605, "Si109": 1.62}, "bond_angles_degrees": [138], "iao_charge": -0.93, "O 1s shift, eV": {"HSE06": -0.13, "r²SCAN": -0.12, "PBEsol": -0.14}, "parts_of_PBEsol's_shift_eV": {"initial_state": -0.06, "final_state": -0.08}}, {"atom": "O175", "place": "4.3 Å into the amorphous SiO₂ from interface 2", "bonds_angstrom": {"Si142": 1.626, "Si1": 1.63}, "bond_angles_degrees": [135], "iao_charge": -0.91, "O 1s shift, eV": {"HSE06": 0.19, "r²SCAN": 0.19, "PBEsol": 0.19}, "parts_of_PBEsol's_shift_eV": {"initial_state": 0.22, "final_state": -0.03}}, {"atom": "O191", "place": "3.7 Å into the amorphous SiO₂ from interface 2", "bonds_angstrom": {"Si131": 1.588, "Si142": 1.599}, "bond_angles_degrees": [144], "iao_charge": -0.92, "O 1s shift, eV": {"HSE06": -0.18, "r²SCAN": -0.18, "PBEsol": -0.16}, "parts_of_PBEsol's_shift_eV": {"initial_state": -0.27, "final_state": 0.11}}, {"atom": "O125", "place": "3.5 Å into the amorphous SiO₂ from interface 2", "bonds_angstrom": {"H126": 0.96, "Si10": 1.599}, "bond_angles_degrees": [127], "iao_charge": -0.85, "O 1s shift, eV": {"HSE06": 0.18, "r²SCAN": 0.18, "PBEsol": 0.11}, "parts_of_PBEsol's_shift_eV": {"initial_state": -0.17, "final_state": 0.28}}, {"atom": "O188", "place": "0.8 Å into the Si from interface 2", "bonds_angstrom": {"Si152": 1.624, "Si136": 1.629}, "bond_angles_degrees": [154], "iao_charge": -0.9, "O 1s shift, eV": {"HSE06": -1.13, "r²SCAN": -1.13, "PBEsol": -1.13}, "parts_of_PBEsol's_shift_eV": {"initial_state": 0.07, "final_state": -1.2}}], "agreement_of_the_functionals_on_those_shifts": {"margin": 0.1, "all methods": {"on_each_atom's_sign": {"agree": 5, "disagree": 0}, "on_each_pair's_order": {"agree": 8, "disagree": 0, "too_close_to_tell": 2}}, "r²SCAN against HSE06": {"on_each_atom's_sign": {"agree": 5, "disagree": 0}, "on_each_pair's_order": {"agree": 8, "disagree": 0, "too_close_to_tell": 2}, "mean_difference": 0.002, "mean_absolute_difference_as_percent_of_the_mean_size": 0.6, "mean_absolute_difference_in_changes_between_atoms_as_percent_of_their_mean_size": 0.7}, "PBEsol against HSE06": {"on_each_atom's_sign": {"agree": 5, "disagree": 0}, "on_each_pair's_order": {"agree": 8, "disagree": 0, "too_close_to_tell": 2}, "mean_difference": -0.012, "mean_absolute_difference_as_percent_of_the_mean_size": 5.5, "mean_absolute_difference_in_changes_between_atoms_as_percent_of_their_mean_size": 6.3}}, "PBEsol's initial-state shifts of all the O atoms, with no hole": [{"layer": "amorphous SiO₂", "bonded_to": "one H and one Si", "atoms": 1, "mean_eV": -0.17}, {"layer": "amorphous SiO₂", "bonded_to": "two Si", "atoms": 72, "mean_eV": 0.0, "range_eV": [-0.39, 0.33]}], "median minutes for one hole on 32 CPUs, with each functional starting from the last one's orbitals": {"PBEsol": 2.8, "r²SCAN": 3.3, "HSE06": 11.6}, "run_times": ["single points of the ground state in VASP, in PBEsol, then r²SCAN, then HSE06 (230 atoms): 2,324 s on 32 vCPUs (AMD EPYC).", "single points with a core hole in VASP, in PBEsol, then r²SCAN, then HSE06, 5 runs (230 atoms): 926 to 1,255 s each on 32 vCPUs (AMD EPYC)."]}